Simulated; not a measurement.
{"formula": "BaCu2GeSeS3", "space_group": "P1", "property": "second-order optical susceptibility", "method": {"name": "r²SCAN perturbation theory to third order, for the electrons at low frequency with the ions held", "program": "The DFT code, with our own scripts for the figures over directions", "known_error": "In our tests on CdTe, ZnGeP₂, GaAs and ZnO, whose gaps in r²SCAN are under 1.5 eV, the largest entries were 1.2, 1.2, 1.35 and 3.2 times those measured with infrared light (ZnO's by Zu et al., arXiv:2304.14532), and a smaller entry was far rougher."}, "notes": ["The response has local fields but no excitons, and keeps r²SCAN's own gap, which is about 0.8 eV on its k-mesh, though a mesh can miss the band edges.", "d is half of χ⁽²⁾, in Voigt's notation with x along a and y in the plane of a and b. Symmetry, and Kleinman's at low frequency, gives the entries that aren't listed, and all change sign in the inverted crystal.", "A powder's d is Kurtz and Perry's root mean square over orientations, which ignores phase matching. The largest d is a size, without its sign.", "Copper's filled 3d levels lie too high in r²SCAN, which often makes the gap far too narrow, so the electrons' response may be several times too large.", "The remaining notes are on the crystal's structure and ground state.", "r²SCAN puts Cu's and Ag's filled d levels too high, so such a compound's gap is typically 0.6 to 1.1 eV too narrow, and can close."], "caution": "Some of these results are doubtful; see the notes after them.", "structure": {"cell": {"a": 6.283, "b": 6.287, "c": 6.332, "alpha": 60.86, "beta": 80.69, "gamma": 61.14}, "sites": [["Ba", "1a", 0, 0, 0], ["Cu", "1a", 0.3333, 0.4901, 0.6599], ["Cu", "1a", 0.6691, 0.4962, 0.3522], ["Ge", "1a", 0.5043, 0.9819, 0.513], ["Se", "1a", 0.4884, 0.3818, 0.1643], ["S", "1a", 0.1747, 0.9377, 0.5024], ["S", "1a", 0.5076, 0.0394, 0.8345], ["S", "1a", 0.8398, 0.6135, 0.5195]], "relaxed_in": "r²SCAN", "starting_structure": "a calculated one from the Open Quantum Materials Database"}, "values": {"powder_d_pm_per_V": 33.0, "largest_d_with_pump_and_harmonic_polarised_alike_pm_per_V": 60.3, "light_polarised_for_that_d": "at θ = 40° from z and φ = 75° from x", "d_pm_per_V": {"d11": -42.4, "d23": 37.7, "d12": 15.2, "d32": 13.8, "d13": 13.7, "d16": -11.9, "d31": 5.81, "d33": 2.18, "d14": -1.98, "d22": 0.94}, "refractive_indices_for_light_polarised": {"at θ = 65° from z and φ = −31° from x": 2.396, "at θ = 26° from z and φ = 156° from x": 2.435, "at θ = 87° from z and φ = 60° from x": 2.615}, "miller_ratio_pm_per_V": 0.239}, "ground_state": {"method": "r²SCAN", "program": "dft", "energy_above_hull_meV_per_atom": 49, "magnetic_order": "none"}, "notes_on_the_results": {"notes": ["Miller's ratio is the powder's d over the cube of the mean linear susceptibility. The run bounds its own numerical error at 0.03 pm/V in an entry of d.", "A polar vibration, at 19 cm⁻¹, is too near zero to tell whether the crystal would distort.", "The remaining notes are on the crystal's structure and ground state.", "In a separate calculation of its elastic constants at 0 K, a strain lowered the structure's energy, so it came out mechanically unstable. These values are for it undistorted."]}, "run_times": {"this_property": ["r²SCAN DFPT Raman tensors and χ⁽²⁾ with their ground state (8 atoms, 4×4×4 k-mesh, 8×8×8 k-mesh for the density and further k-points of its own for the field's response): 6.5 min on 16 vCPUs (AMD EPYC)."]}}